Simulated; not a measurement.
{"material": "amorphous Sn₇₉Si₁₃Zn₈ oxide", "nominal_atomic_percent": {"O": 65.75, "Si": 4.45, "Sn": 27.05, "Zn": 2.74}, "how_its_cells_were_made": "The learned potential PET-MAD-S 1.6 cooled 6 melts of about 100 atoms (starting temperature 3200 to 3600 K) at 71 to 80 K/ps, with its pressure corrected to DFT's, to 45% of their starting temperature, and then to 300 K in a few ps. VASP, in r²SCAN+rVV10 without spin, then relaxed each glass's atoms and volume at 0 K. Springs kept the hot anions from pairing. So fast a quench leaves more disorder than a real glass has, and the composition may really crystallise or unmix.", "cell": "Number 3 of 6. One cell's values scatter about the glass's.", "atoms_in_the_cell": {"O": 65, "Si": 4, "Sn": 27, "Zn": 3}, "structure": {"method": "A learned potential's quench, last relaxed in r²SCAN+rVV10 by our DFT code.", "cubic_cell_side_angstrom": 10.748, "positions_angstrom": {"O": [[3.14, 4.29, 2.29], [6.59, 6.45, 6.66], [2.72, 10.21, 7.57], [6.54, 10.27, 4.3], [3.02, 9.92, 2.65], [8.2, 1.31, 9.93], [1.87, 8.26, 5.29], [10.47, 2.78, 9.41], [8.82, 1.59, 4.75], [9.9, 4.05, 5.3], [5.76, 1.37, 6.29], [1.58, 3.96, 0.13], [3.72, 6.67, 5.99], [4.12, 3.07, 10.15], [10.04, 5.27, 9.63], [8.28, 10.61, 7.44], [5.3, 8.74, 10.09], [8.63, 8.89, 2.9], [0.56, 10.39, 2.0], [5.64, 4.31, 1.19], [0.47, 0.62, 7.44], [6.71, 3.27, 9.13], [0.01, 5.42, 1.67], [1.51, 6.59, 10.05], [5.38, 4.86, 4.12], [9.04, 2.71, 7.23], [4.88, 8.23, 3.79], [6.77, 6.99, 1.34], [2.11, 9.32, 10.57], [10.11, 7.09, 4.3], [1.3, 4.97, 4.19], [8.92, 0.77, 1.91], [5.68, 10.01, 1.95], [10.52, 9.73, 4.32], [8.8, 5.42, 7.33], [3.44, 10.62, 5.25], [8.41, 7.64, 8.92], [5.77, 0.34, 8.84], [9.94, 8.02, 0.69], [3.23, 2.79, 5.15], [6.33, 1.87, 0.68], [8.33, 3.72, 0.47], [8.4, 4.46, 3.01], [0.35, 8.35, 8.26], [7.6, 9.47, 0.23], [7.26, 3.61, 5.64], [7.1, 6.82, 3.88], [5.15, 1.92, 3.35], [5.17, 3.85, 7.12], [1.73, 1.1, 10.02], [0.06, 2.91, 2.52], [3.15, 4.99, 8.81], [10.2, 10.45, 9.82], [3.12, 7.62, 8.31], [1.09, 5.91, 7.41], [1.86, 7.31, 2.45], [6.23, 5.88, 9.32], [4.16, 0.71, 0.52], [3.3, 1.94, 7.87], [8.35, 8.66, 5.59], [1.04, 1.56, 4.59], [3.82, 6.41, 0.51], [5.46, 8.84, 6.53], [1.28, 3.25, 7.38], [2.67, 1.81, 2.19]], "Si": [[2.2, 6.31, 8.55], [7.46, 2.59, 10.5], [9.36, 8.54, 4.33], [8.75, 2.94, 5.6]], "Sn": [[4.65, 10.61, 3.64], [4.46, 2.57, 1.47], [6.93, 7.66, 10.19], [2.04, 5.74, 1.29], [10.12, 5.19, 3.62], [1.22, 10.04, 8.87], [6.94, 4.75, 7.56], [10.31, 3.83, 0.45], [3.45, 8.72, 6.51], [5.23, 2.06, 8.17], [2.29, 0.2, 1.0], [5.27, 3.05, 5.12], [10.4, 4.32, 7.78], [6.82, 10.3, 6.26], [9.49, 1.08, 8.44], [9.47, 9.93, 0.89], [4.69, 5.0, 10.18], [6.72, 5.29, 2.56], [5.44, 6.78, 5.1], [2.17, 1.24, 6.31], [1.5, 8.91, 3.44], [1.96, 3.15, 3.55], [6.68, 8.54, 2.83], [10.3, 7.27, 9.69], [10.19, 1.06, 3.38], [5.92, 10.63, 0.01], [2.11, 2.91, 9.23]], "Zn": [[1.87, 6.26, 5.49], [3.52, 8.11, 10.27], [8.35, 7.36, 6.98]]}}, "density": {"method": "The volume that VASP's r²SCAN+rVV10 gave after the learned potential's quench.", "known_error": "It was 4% from the measured density (root mean square) in 45 oxide glasses and dense films.", "g_per_cm3": 6.09}, "thermal_conductivity": {"method": "Calculated by the harmonic theory of Allen and Feldman, in r²SCAN+rVV10 without spin, by our plane-wave PAW DFT code. That relaxed the cell's atoms again at its volume, to 0.003 eV/Å, and found its force constants by perturbation theory, at 500 eV and Γ. They were interpolated to 4×4×4 wavevectors, with the long-ranged forces of the Born charges. A mode's diffusivity sums its couplings to the others by the heat flux, and we gave that sum's delta function a Gaussian's standard deviation of 1.1 meV, which is four spacings of the lower half of the modes. The modes have Bose–Einstein statistics, and the structure is frozen at every temperature. Anharmonicity, the long free paths of sound waves, any electrons' heat and a film's interfaces are left out.", "known_error": "It usually reads low, and it failed its check on films. For about 55 bulk oxide glasses at room temperature, it gave a median 0.8 of the measured value, and 0.65 to 1.1 for eight in ten. About a quarter of those were measured as diffusivities, which we multiplied by our own heat capacities. For 19 oxide and nitride films the median was 0.8 too, but that range was 0.5 to 1.6, and it predicted the changes between one laboratory's films no better than assuming none. In–Zn and In–Ga–Zn oxides read 0.45 to 0.75, and no oxide of Hf or Zr could be checked. Other temperatures are nearly unchecked, and the cold values can be much lower still, as Si₃N₄'s was at 100 K.", "at_300_k_w_per_m_k": 0.739, "along_x_y_and_z_at_300_k_w_per_m_k": [0.723, 0.773, 0.721], "by_temperature_w_per_m_k": {"100 K": 0.405, "150 K": 0.54, "200 K": 0.631, "250 K": 0.695, "300 K": 0.739, "400 K": 0.794, "500 K": 0.824, "600 K": 0.842}}, "dielectric_response": {"method": "Perturbation theory in r²SCAN+rVV10 by our DFT code, on a shifted 2×2×2 mesh, with the ions' part from the harmonic modes at Γ. One soft mode can dominate that part in a cell.", "known_error": "These weren't themselves checked against measurements. In 356 oxide cells both constants were a median 2% above those of a method in VASP, whose static constant erred by about 25% against measured oxides. That one was 1.6 to 1.8 times too high for five of nine films with much La or Zr, and only 0.4 to 0.6 of the four highest measured constants, those of Nb₂O₅, SrTa₂O₆, LaLuO₃ and a bismuth borate.", "electronic_dielectric_constant": 4.05, "static_dielectric_constant": 14.9, "mean_born_charges_e": {"O": -2.02, "Si": 3.38, "Sn": 4.11, "Zn": 2.26}}, "run_times": ["r²SCAN+rVV10 relaxation, perturbation theory with a field and Allen–Feldman sums in our DFT code (99 atoms): 584 s on 16 vCPUs (AMD EPYC)."]}